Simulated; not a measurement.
{"formula": "Ca5GeBr12", "space_group": "C2/m", "property": "orbital make-up of the electronic states", "method": {"name": "r²SCAN+rVV10, with Löwdin's projections of the states", "program": "our DFT code", "known_error": "In our tests on 61 crystals, our DFT code and VASP agreed within 0.05 eV on a centre and 1 point on a share nine times in ten, but another choice of orbitals often changes a share by 10 to 60% of itself, and typically moves a centre by 0.1 eV, or by 0.3 for an early metal's d and 0.7 for a metal's p."}, "notes": ["Our DFT code projects the states on free atoms' orbitals, made orthogonal by Löwdin's method, and our own script averages over energy, so counts and shares are approximate.", "A shell's centre is the mean energy of the middle 80% of its filled states, over all its element's atoms, and its marks are the means around their 10% and 90% points. Its count includes its share of the bonds, so a formally empty shell has one too.", "Energies are from the valence-band top, and states are counted down to −17 eV. A shell may have gaps between its marks, so its centre is a mean and needn't be a level. Weight in a distant band can pull a mark far out, and the centre too.", "The shares of the highest filled and the lowest empty state are means over any states that are degenerate with them. Those within 0.3 eV can differ, since a flatter band nearby can outweigh that state.", "The rest of the states lies in shells that aren't named, such as most elements' outer s, or in no orbital, as between the atoms. Most metals' empty p shells aren't projected on, so their neighbours' counts and shares take in part of that weight.", "The empty d shell of Ca is projected on for the shares, and not for the counts.", "The d shell of Ca is wide enough to take in part of the neighbours' states, so its weight in the filled states can be too high.", "These states are calculated without spin–orbit coupling, which would split Br 4p.", "The remaining notes are on the crystal's structure and ground state.", "The gap of a halide in r²SCAN+rVV10 is typically 25 to 35% too narrow, by our tests."], "structure": {"cell": {"a": 7.259, "b": 12.573, "c": 12.726, "beta": 100.96}, "sites": [["Ca", "2a", 0, 0, 0], ["Ca", "4g", 0, 0.3334, 0], ["Ca", "4h", 0, 0.1667, 0.5], ["Ge", "2d", 0, 0.5, 0.5], ["Br", "4i", 0.2156, 0, 0.6239], ["Br", "4i", 0.375, 0, 0.1256], ["Br", "8j", 0.2041, 0.3372, 0.6239], ["Br", "8j", 0.1245, 0.1668, 0.8737]], "relaxed_in": "r²SCAN+rVV10", "starting_structure": "a calculated one from the Alexandria database"}, "values": {"filled_shells": {"Ge 4s": {"electrons_per_atom": 2.0, "centre_eV": -5.87, "lower_mark_eV": -8.2, "upper_mark_eV": -0.1}, "Ge 4p": {"electrons_per_atom": 1.6, "centre_eV": null, "lower_mark_eV": null, "upper_mark_eV": -2.1}, "Br 4p": {"electrons_per_atom": 5.6, "centre_eV": -1.94, "lower_mark_eV": -3.0, "upper_mark_eV": -1.2}}, "shares_within_0.3_eV_of_the_valence_band_top_percent": {"Br 4p": 70, "Ge 4s": 24, "Ca 3d": 5, "the rest": 1}, "shares_within_0.3_eV_of_the_conduction_band_bottom_percent": {"Ge 4p": 65, "Br 4p": 19, "Ca 3d": 5, "the rest": 12}, "shares_of_the_highest_filled_state_percent": {"Br 4p": 72, "Ge 4s": 22, "Ca 3d": 4, "the rest": 2}, "shares_of_the_lowest_empty_state_percent": {"Ge 4p": 67, "Br 4p": 18, "the rest": 14}}, "ground_state": {"method": "r²SCAN+rVV10", "program": "our DFT code", "energy_above_hull_meV_per_atom": 3, "magnetic_order": "none"}, "notes_on_the_results": {"notes": ["Part of Ge 4p lies far down, among the s bands, which pull its lower mark down to −13.2 eV, and can pull its centre too, which comes out at −3.93 eV, so neither is given as a value."]}, "run_times": {"this_property": ["Our DFT code, r²SCAN+rVV10 single point with density of states, 2 runs (18 atoms, 48 k-points, 405-point k-mesh for the density of states): 65 to 91 s each on 16 vCPUs (Intel Xeon).", "Of these, the runs added for the analysis of the shells (methods run: r²SCAN+rVV10) used 17 vCPU-minutes.", "Of these, the runs added for the analysis of the band edges (methods run: r²SCAN+rVV10) used 24 vCPU-minutes.", "A calculation may also rest on runs that weren't added for it."]}}